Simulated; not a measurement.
{"formula": "MoAl", "space_group": "Fd-3m", "property": "relaxed structure and formation energy", "method": {"name": "r²SCAN", "program": "dft", "known_error": "On alloys and other crystals with few anions or none in our tests, it missed measured formation enthalpies by 0.05 eV per atom and volumes by 1.5% on average. Its competing phases and elements may have used any of our builds. Put on one zero, their energies agreed within 0.13 meV per atom in nine of ten, but about one magnetic run in fifty ended in another state."}, "notes": ["A learned potential took the relaxation's first steps, and DFT finished it. No distortion of lower symmetry was looked for, except any that an order of spins or orbitals brings, so the crystal may be unstable against one.", "The hull is built from a list of measured and predicted phases of these elements, in the same method. Most of those were relaxed by a learned potential and then loosely by DFT, which in a few left the potential's cell as it was.", "In our tests the cohesive energies of 22 transition metals missed by 0.4 eV per atom on average, and a compound carries its elements' errors in proportion.", "The states at the Fermi level are averaged over about 0.1 eV.", "The formation energy is relative to bcc Mo and fcc Al."], "structure": {"origin_choice": 2, "cell": {"a": 6.199}, "sites": [["Mo", "8a", 0.125, 0.125, 0.125], ["Al", "8b", 0.375, 0.375, 0.375]], "relaxed_in": "r²SCAN", "before_relaxation": {"source": "a calculated one from the Alexandria database", "space_group": "Fd-3m", "origin_choice": 2, "cell": {"a": 6.229}, "sites": [["Mo", "8a", 0.125, 0.125, 0.125], ["Al", "8b", 0.375, 0.375, 0.375]]}}, "values": {"formation_energy_eV_per_atom": -0.235, "energy_above_hull_meV_per_atom": 82, "cohesive_energy_eV_per_atom": 4.85, "band_gap_eV": 0.0, "states_at_fermi_level_per_eV_per_atom": 0.23, "unenhanced_sommerfeld_coefficient_mJ_per_K2_per_mol_of_atoms": 0.55, "density_g_per_cm3": 6.86, "volume_Å3_per_atom": 14.89, "magnetic_order": "none", "dimensions_of_bonding": 3, "is_polar": false, "nearest_neighbours_Å": {"Mo–Al": 2.68, "Mo–Mo": 2.68}, "neighbours": {"Mo": "4 Mo at 2.68 Å and 10 Al (4 at 2.68 and 6 at 3.10 Å)", "Al": "10 Mo (4 at 2.68 and 6 at 3.10 Å) and 4 Al at 2.68 Å"}, "lowest_mixture_of_other_formulas": [{"formula": "Mo3Al8", "space_group": "C2/m", "share_of_atoms": 0.524, "formation_energy_eV_per_atom": -0.372, "structure_is_from": "the Materials Project"}, {"formula": "Mo3Al", "space_group": "Pm-3n", "share_of_atoms": 0.476, "formation_energy_eV_per_atom": -0.257, "structure_is_from": "the Materials Project"}], "energy_above_that_mixture_meV_per_atom": 82}, "notes_on_the_results": {"notes": ["Another structure of this formula, one from Alexandria in space group P4/nmm, lies 15 meV per atom below the crystal. That structure has a formation energy of −0.250 eV per atom and 15.2 Å³ per atom, and is listed with 4 atoms in its primitive cell. On its own mesh of k-points, that structure's gap is zero in r²SCAN.", "No lower state came from starting with parallel spins.", "Its electrons could fill whole bands, but these overlap the next by at least 0.76 eV."]}, "run_times": {"relaxation_and_ground_state": ["The learned potential PET-MAD, first guess at the structure, which DFT may not use (4 atoms): 13 s on 4 vCPUs (AMD EPYC).", "r²SCAN single point, 4 runs (4 atoms): from 3 s (8×8×8 k-mesh, light settings) to 6 s (6×6×6 k-mesh, spin-polarised) on 4 vCPUs (Intel Xeon), summing to 18 s.", "r²SCAN relaxation, 2 runs (4 atoms): 7 s (9×9×9 k-mesh, 4 steps) and 9 s (15×15×15 k-mesh, 5 steps) on 4 vCPUs (Intel Xeon).", "r²SCAN single point with band energies (4 atoms, 9×9×9 k-mesh, bands at 132 k-points): 5 s on 4 vCPUs (Intel Xeon).", "Together these used 3.5 vCPU-minutes."]}}